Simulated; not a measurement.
{"material": "Co(0001) on Si₃N₄(10−10) (α-silicon nitride structure)", "family": "metal films on covalent crystals", "design": {"metal": "Co(0001)", "substrate": "alpha-Si3N4(10-10)"}, "interface": "Co(0001) on Si₃N₄(10−10) (α-silicon nitride structure)", "metal_structure": "hcp", "model": "A clean film on a clean face, at 0 K. It is strained to a common cell with at least six of its atoms to a layer, and never to a smaller one or a multiple of that, even where the two lattices match, so it usually meets the face at many different sites. The work of adhesion is the work to part them, or twice the metal's surface energy if that is less. The contact angle follows from it by the Young–Dupré equation.", "method": "r²SCAN+rVV10 with PAW at 450 eV, in the DFT code. The learned potential PET-MAD searched for the face's reconstruction and the film's placing, and DFT relaxed the lowest that it found, with the ceramic's lower half held and the film's outer layers rigid. There is no dipole correction. The search left different reconstructions on the slab's top and its underside. The ceramic's surface energy is that of a slab with the lower of those two reconstructions on both sides, by r²SCAN+rVV10, with its own PAW datasets and a smooth cutoff centred on 510 eV. Each material's crystal, the ceramic's surface energy, the metal's and an insulator's band edges were calculated once beforehand, and aren't among this design's timed runs. The crystals and edges are from the DFT code, and a surface energy whose method isn't given above is from the DFT code.", "check_against_measurements": {"summary": "This method failed its check. The work of adhesion was compared with published wetting, mostly read at second hand. Nearly all is of liquid drops, whose works were divided by 0.78, the median ratio of the liquids' measured tensions to the calculated surface energies. On 27 pairs, changes were 0.65 J/m² off, where 0.45 was allowed and predicting none gives 0.61, and the values were 0.7 J/m² too high on average, perhaps because the measured faces were oxidised. Changes of metal on one crystal were 0.44 off, against 0.70, and changes of crystal 0.92, against 0.36. The angle was not scored, and the height and the barrier are unchecked. Only six of the listed crystals were compared, and no film of Sb, Bi or a compound.", "properties": {}}, "warnings": ["The pair was screened for reactions by a potential with no spin, which can miss this metal's."], "caution": "Some of these results are doubtful; see the notes after them.", "work_of_adhesion_J_per_m2": null, "work_to_part_J_per_m2": null, "work_to_part_before_sides_relax_J_per_m2": null, "work_to_part_by_PET_MAD_J_per_m2": null, "given_back_as_sides_relax_J_per_m2": null, "contact_angle_degrees": null, "metal_surface_energy_J_per_m2": 2.55, "ceramic_surface_energy_mean_of_both_faces_J_per_m2": 2.9, "first_layer_above_highest_ceramic_atom_angstrom": 1.76, "first_layer_to_nearest_ceramic_atom": {"Co–Si": {"least_angstrom": 2.14, "mean_angstrom": 2.66, "film_atoms": 24, "film_atoms_near_the_least": 10, "near_means_within_angstrom": 0.35}, "Co–N": {"least_angstrom": 1.9, "mean_angstrom": 2.6, "film_atoms": 24, "film_atoms_near_the_least": 6, "near_means_within_angstrom": 0.35}}, "in_the_top_angstrom_of_a_cell_of_the_bare_face": "5 N and 3 Si, for the reconstruction under the film", "area_angstrom2": 130.4, "film_principal_strains": [0.0471, -0.0136], "angle_as_laid_between_film_shortest_in_plane_bond_and_face_shortest_repeat_degrees": 31.5, "k_mesh": [3, 2, 1], "electron_barrier_with_HSE06_edges_eV": null, "ceramic_HSE06_gap_on_its_mesh_eV": 6.14, "barrier_range_over_the_middle_atoms_eV": null, "barrier_definition": "The bulk's HSE06 conduction edge, lined up on the electrostatic potential at the slab's middle atoms, less the slab's r²SCAN+rVV10 Fermi level. The range is the span of those atoms' line-ups. That span is between single sites of a thin, relaxed slab, and isn't the mean's error. In 173 test designs the innermost atoms alone moved the mean by at most about 0.25 eV.", "bulk_HSE06_and_r2SCAN_edges_seconds_on_16_CPUs": 224, "crystals": ["Si₃N₄ is indexed in P31c, with a = 7.742 Å, c = 5.614 Å, as DFT relaxed it. It started from the Materials Project's entry mp-2245, which PET-MAD relaxed first."], "structure_relaxed_by_PET_MAD": {"cell_angstrom": [[-7.742, 0.0, 0.0], [0.0, -16.843, 0.0], [0.0, 0.0, 30.589]], "elements": ["Si", "Si", "Si", "Si", "Si", "Si", "N", "N", "N", "N", "N", "N", "N", "N", "N", "N", "N", "N", "N", "N", "N", "Si", "Si", "Si", "Si", "Si", "Si", "Si", "Si", "Si", "Si", "Si", "Si", "N", "N", "N", "N", "N", "N", "N", "N", "N", "N", "N", "N", "N", "N", "N", "N", "N", "N", "Si", "Si", "Si", "Si", "Si", "Si", "Si", "Si", "Si", "Si", "Si", "Si", "N", "N", "N", "N", "N", "N", "N", "N", "N", "N", "N", "N", "N", "N", "N", "Si", "Si", "Si", "Si", "Si", "Si", "Si", "Si", "Si", "Si", "Si", "Si", "N", "N", "N", "N", "N", "N", "N", "N", "N", "N", "N", "N", "N", "N", "N", "Si", "Si", "Si", "Si", "Si", "Si", "Si", "Si", "Si", "Si", "Si", "Si", "N", "N", "N", "N", "N", "N", "N", "N", "N", "N", "N", "N", "N", "N", "N", "N", "N", "N", "Si", "Si", "Si", "Si", "Si", "Si", "Si", "Si", "Si", "Si", "Si", "Si", "N", "N", "N", "N", "N", "N", "N", "N", "N", "N", "N", "N", "N", "N", "N", "Si", "Si", "Si", "Si", "Si", "Si", "Co", "Co", "Co", "Co", "Co", "Co", "Co", "Co", "Co", "Co", "Co", "Co", "Co", "Co", "Co", "Co", "Co", "Co", "Co", "Co", "Co", "Co", "Co", "Co", "Co", "Co", "Co", "Co", "Co", "Co", "Co", "Co", "Co", "Co", "Co", "Co", "Co", "Co", "Co", "Co", "Co", "Co", "Co", "Co", "Co", "Co", "Co", "Co", "Co", "Co", "Co", "Co", "Co", "Co", "Co", "Co", "Co", "Co", "Co", "Co", "Co", "Co", "Co", "Co", "Co", "Co", "Co", "Co", "Co", "Co", "Co", "Co", "Co", "Co", "Co", "Co", "Co", "Co", "Co", "Co", "Co", "Co", "Co", "Co", "Co", "Co", "Co", "Co", "Co", "Co", "Co", "Co", "Co", "Co", "Co", "Co"], "positions_angstrom": [[-2.397, -8.589, 6.534], [-2.397, -2.974, 6.534], [-2.397, -14.203, 6.534], [-4.316, -6.738, 6.71], [-4.316, -1.124, 6.71], [-4.316, -12.353, 6.71], [-6.486, -8.555, 5.5], [-6.486, -2.94, 5.5], [-6.486, -14.169, 5.5], [-5.366, -5.536, 5.989], [-5.366, -16.764, 5.989], [-5.366, -11.15, 5.989], [-3.924, -8.261, 5.928], [-3.924, -2.646, 5.928], [-3.924, -13.875, 5.928], [-1.309, -9.82, 6.053], [-1.309, -4.205, 6.053], [-1.309, -15.434, 6.053], [-1.311, -7.289, 6.152], [-1.311, -1.675, 6.152], [-1.311, -12.903, 6.152], [-0.106, -8.535, 6.346], [-0.106, -2.92, 6.346], [-0.106, -14.149, 6.346], [-1.415, -5.728, 6.854], [-1.415, -0.114, 6.854], [-1.415, -11.342, 6.854], [-6.213, -5.592, 7.577], [-6.213, -16.82, 7.577], [-6.213, -11.206, 7.577], [-5.227, -3.794, 6.013], [-5.227, -15.023, 6.013], [-5.227, -9.408, 6.013], [-3.04, -5.784, 7.486], [-3.04, -0.17, 7.486], [-3.04, -11.398, 7.486], [-5.354, -6.969, 8.086], [-5.354, -1.355, 8.086], [-5.354, -12.583, 8.086], [-0.1, -5.645, 8.052], [-0.1, -0.031, 8.052], [-0.1, -11.26, 8.052], [-7.652, -8.493, 8.14], [-7.652, -2.879, 8.14], [-7.652, -14.108, 8.14], [-5.274, -9.738, 8.033], [-5.274, -4.123, 8.033], [-5.274, -15.352, 8.033], [-2.644, -8.797, 8.268], [-2.644, -3.182, 8.268], [-2.644, -14.411, 8.268], [-3.626, -10.168, 8.594], [-3.626, -4.553, 8.594], [-3.626, -15.782, 8.594], [-6.079, -8.352, 8.725], [-6.079, -2.738, 8.725], [-6.079, -13.967, 8.725], [-1.23, -8.552, 9.21], [-1.23, -2.937, 9.21], [-1.23, -14.166, 9.21], [-0.337, -5.706, 9.775], [-0.337, -0.091, 9.775], [-0.337, -11.32, 9.775], [-1.194, -9.927, 10.279], [-1.194, -4.313, 10.279], [-1.194, -15.541, 10.279], [-1.208, -7.139, 10.213], [-1.208, -1.525, 10.213], [-1.208, -12.753, 10.213], [-3.872, -10.427, 10.279], [-3.872, -4.813, 10.279], [-3.872, -16.041, 10.279], [-6.017, -8.585, 10.432], [-6.017, -2.97, 10.432], [-6.017, -14.199, 10.432], [-6.566, -5.803, 10.652], [-6.566, -0.189, 10.652], [-6.566, -11.418, 10.652], [-5.442, -10.128, 10.974], [-5.442, -4.514, 10.974], [-5.442, -15.742, 10.974], [-2.522, -10.128, 11.358], [-2.522, -4.514, 11.358], [-2.522, -15.742, 11.358], [-6.393, -7.321, 11.523], [-6.393, -1.707, 11.523], [-6.393, -12.935, 11.523], [-1.591, -7.343, 11.896], [-1.587, -1.737, 11.9], [-1.598, -12.958, 11.888], [-2.736, -8.609, 12.191], [-2.731, -3.002, 12.221], [-2.74, -14.224, 12.192], [-2.218, -5.818, 12.47], [-2.219, -0.207, 12.448], [-2.242, -11.436, 12.448], [-7.756, -7.656, 12.551], [-7.746, -2.048, 12.55], [-7.76, -13.263, 12.534], [-5.067, -9.911, 12.655], [-5.049, -4.304, 12.673], [-5.074, -15.526, 12.651], [-5.105, -7.106, 12.679], [-5.11, -1.51, 12.694], [-5.116, -12.717, 12.676], [-4.197, -8.484, 13.129], [-4.186, -2.879, 13.193], [-4.206, -14.099, 13.124], [-5.155, -5.692, 13.673], [-5.176, -0.075, 13.643], [-5.179, -11.296, 13.649], [-2.253, -5.67, 14.199], [-2.267, -0.069, 14.166], [-2.28, -11.28, 14.162], [-7.568, -7.31, 14.234], [-7.539, -1.703, 14.233], [-7.562, -12.915, 14.207], [-6.728, -5.78, 14.357], [-6.735, -0.156, 14.362], [-6.742, -11.378, 14.358], [-1.465, -7.107, 14.8], [-1.438, -1.471, 14.753], [-1.462, -12.691, 14.734], [-3.856, -5.649, 14.838], [-3.88, -0.046, 14.768], [-3.889, -11.274, 14.809], [-3.95, -8.465, 14.858], [-3.913, -2.834, 14.965], [-3.948, -14.049, 14.851], [-1.468, -9.845, 14.632], [-1.443, -4.238, 14.701], [-1.472, -15.468, 14.651], [-6.77, -8.571, 15.142], [-6.73, -2.96, 15.157], [-6.762, -14.194, 15.081], [-7.592, -10.106, 15.144], [-7.544, -4.498, 15.162], [-7.582, -15.718, 15.127], [-2.305, -8.516, 15.431], [-2.222, -2.841, 15.483], [-2.284, -14.08, 15.36], [-5.262, -8.476, 16.015], [-5.267, -2.837, 16.123], [-5.287, -14.065, 15.993], [-4.036, -5.666, 16.565], [-4.091, -0.066, 16.474], [-4.169, -11.334, 16.507], [-5.197, -9.964, 16.989], [-5.12, -4.36, 17.086], [-5.07, -15.514, 16.97], [-5.161, -6.972, 16.958], [-5.285, -1.257, 16.999], [-5.368, -12.572, 16.937], [-0.101, -10.785, 16.693], [0.017, -5.206, 16.698], [-0.028, -16.293, 16.724], [-2.295, -8.944, 17.083], [-1.904, -3.083, 17.137], [-2.115, -14.302, 17.032], [-2.63, -5.807, 17.56], [-2.66, -0.244, 17.307], [-2.834, -11.653, 17.522], [-1.558, -10.414, 17.524], [-1.352, -4.637, 17.568], [-1.508, -15.846, 17.5], [-6.44, -11.223, 17.537], [-6.394, -5.764, 17.577], [-6.365, 0.19, 17.577], [-2.746, -8.908, 19.042], [-5.22, -9.363, 19.035], [-3.73, -11.257, 19.243], [-2.464, -13.282, 18.582], [-7.958, -9.045, 19.356], [-6.732, -11.12, 19.602], [-5.394, -13.1, 19.091], [-4.341, -15.339, 19.016], [-2.727, -17.405, 19.183], [-9.111, -11.159, 19.552], [-7.858, -13.249, 19.343], [-6.702, -15.292, 19.398], [-5.276, -17.7, 19.145], [-3.961, -19.595, 19.332], [-2.992, -21.805, 19.308], [-9.155, -15.26, 19.566], [-7.932, -17.452, 19.346], [-6.765, -19.557, 19.365], [-5.355, -21.492, 19.169], [-4.489, -23.938, 19.01], [-9.279, -19.572, 19.051], [-7.895, -21.667, 19.457], [-6.846, -23.814, 19.397], [-9.358, -23.7, 19.139], [-4.096, -8.377, 21.029], [-6.545, -8.484, 21.155], [-5.209, -10.496, 21.165], [-4.04, -12.615, 21.127], [-9.303, -8.341, 21.108], [-7.996, -10.42, 21.316], [-6.61, -12.655, 21.23], [-5.308, -14.664, 21.117], [-4.103, -16.804, 21.081], [-2.799, -10.445, 21.211], [-9.301, -12.767, 21.179], [-7.864, -14.69, 21.304], [-6.589, -16.852, 21.169], [-5.337, -18.936, 21.176], [-4.074, -21.01, 21.203], [-2.962, -14.689, 21.099], [-9.272, -16.825, 21.223], [-8.014, -18.95, 21.16], [-6.563, -21.005, 21.225], [-5.337, -23.112, 21.123], [-2.749, -18.883, 21.136], [-9.325, -20.994, 21.154], [-8.032, -23.158, 21.209], [-2.828, -23.164, 21.167], [-2.781, -9.066, 23.085], [-5.362, -9.066, 23.085], [-4.072, -11.172, 23.085], [-2.781, -13.277, 23.085], [-7.943, -9.066, 23.085], [-6.652, -11.172, 23.085], [-5.362, -13.277, 23.085], [-4.072, -15.382, 23.085], [-2.781, -17.488, 23.085], [-9.233, -11.172, 23.085], [-7.943, -13.277, 23.085], [-6.652, -15.382, 23.085], [-5.362, -17.488, 23.085], [-4.072, -19.593, 23.085], [-2.781, -21.698, 23.085], [-9.233, -15.382, 23.085], [-7.943, -17.488, 23.085], [-6.652, -19.593, 23.085], [-5.362, -21.698, 23.085], [-4.072, -23.804, 23.085], [-9.233, -19.593, 23.085], [-7.943, -21.698, 23.085], [-6.652, -23.804, 23.085], [-9.233, -23.804, 23.085], [-4.072, -8.365, 25.089], [-6.652, -8.365, 25.089], [-5.362, -10.47, 25.089], [-4.072, -12.575, 25.089], [-9.233, -8.365, 25.089], [-7.943, -10.47, 25.089], [-6.652, -12.575, 25.089], [-5.362, -14.681, 25.089], [-4.072, -16.786, 25.089], [-2.781, -10.47, 25.089], [-9.233, -12.575, 25.089], [-7.943, -14.681, 25.089], [-6.652, -16.786, 25.089], [-5.362, -18.891, 25.089], [-4.072, -20.997, 25.089], [-2.781, -14.681, 25.089], [-9.233, -16.786, 25.089], [-7.943, -18.891, 25.089], [-6.652, -20.997, 25.089], [-5.362, -23.102, 25.089], [-2.781, -18.891, 25.089], [-9.233, -20.997, 25.089], [-7.943, -23.102, 25.089], [-2.781, -23.102, 25.089]]}, "structure_relaxed_by_DFT": {"cell_angstrom": [[-7.742, 0.0, 0.0], [0.0, -16.843, 0.0], [0.0, 0.0, 30.589]], "elements": ["Si", "Si", "Si", "Si", "Si", "Si", "N", "N", "N", "N", "N", "N", "N", "N", "N", "N", "N", "N", "N", "N", "N", "Si", "Si", "Si", "Si", "Si", "Si", "Si", "Si", "Si", "Si", "Si", "Si", "N", "N", "N", "N", "N", "N", "N", "N", "N", "N", "N", "N", "N", "N", "N", "N", "N", "N", "Si", "Si", "Si", "Si", "Si", "Si", "Si", "Si", "Si", "Si", "Si", "Si", "N", "N", "N", "N", "N", "N", "N", "N", "N", "N", "N", "N", "N", "N", "N", "Si", "Si", "Si", "Si", "Si", "Si", "Si", "Si", "Si", "Si", "Si", "Si", "N", "N", "N", "N", "N", "N", "N", "N", "N", "N", "N", "N", "N", "N", "N", "Si", "Si", "Si", "Si", "Si", "Si", "Si", "Si", "Si", "Si", "Si", "Si", "N", "N", "N", "N", "N", "N", "N", "N", "N", "N", "N", "N", "N", "N", "N", "N", "N", "N", "Si", "Si", "Si", "Si", "Si", "Si", "Si", "Si", "Si", "Si", "Si", "Si", "N", "N", "N", "N", "N", "N", "N", "N", "N", "N", "N", "N", "N", "N", "N", "Si", "Si", "Si", "Si", "Si", "Si", "Co", "Co", "Co", "Co", "Co", "Co", "Co", "Co", "Co", "Co", "Co", "Co", "Co", "Co", "Co", "Co", "Co", "Co", "Co", "Co", "Co", "Co", "Co", "Co", "Co", "Co", "Co", "Co", "Co", "Co", "Co", "Co", "Co", "Co", "Co", "Co", "Co", "Co", "Co", "Co", "Co", "Co", "Co", "Co", "Co", "Co", "Co", "Co", "Co", "Co", "Co", "Co", "Co", "Co", "Co", "Co", "Co", "Co", "Co", "Co", "Co", "Co", "Co", "Co", "Co", "Co", "Co", "Co", "Co", "Co", "Co", "Co", "Co", "Co", "Co", "Co", "Co", "Co", "Co", "Co", "Co", "Co", "Co", "Co", "Co", "Co", "Co", "Co", "Co", "Co", "Co", "Co", "Co", "Co", "Co", "Co"], "positions_angstrom": [[-2.397, -8.589, 6.534], [-2.397, -2.974, 6.534], [-2.397, -14.203, 6.534], [-4.316, -6.738, 6.71], [-4.316, -1.124, 6.71], [-4.316, -12.353, 6.71], [-6.486, -8.555, 5.5], [-6.486, -2.94, 5.5], [-6.486, -14.169, 5.5], [-5.366, -5.536, 5.989], [-5.366, -16.764, 5.989], [-5.366, -11.15, 5.989], [-3.924, -8.261, 5.928], [-3.924, -2.646, 5.928], [-3.924, -13.875, 5.928], [-1.309, -9.82, 6.053], [-1.309, -4.205, 6.053], [-1.309, -15.434, 6.053], [-1.311, -7.289, 6.152], [-1.311, -1.675, 6.152], [-1.311, -12.903, 6.152], [-0.106, -8.535, 6.346], [-0.106, -2.92, 6.346], [-0.106, -14.149, 6.346], [-1.415, -5.728, 6.854], [-1.415, -0.114, 6.854], [-1.415, -11.342, 6.854], [-6.213, -5.592, 7.577], [-6.213, -16.82, 7.577], [-6.213, -11.206, 7.577], [-5.227, -3.794, 6.013], [-5.227, -15.023, 6.013], [-5.227, -9.408, 6.013], [-3.04, -5.784, 7.486], [-3.04, -0.17, 7.486], [-3.04, -11.398, 7.486], [-5.354, -6.969, 8.086], [-5.354, -1.355, 8.086], [-5.354, -12.583, 8.086], [-0.1, -5.645, 8.052], [-0.1, -0.031, 8.052], [-0.1, -11.26, 8.052], [-7.652, -8.493, 8.14], [-7.652, -2.879, 8.14], [-7.652, -14.108, 8.14], [-5.274, -9.738, 8.033], [-5.274, -4.123, 8.033], [-5.274, -15.352, 8.033], [-2.644, -8.797, 8.268], [-2.644, -3.182, 8.268], [-2.644, -14.411, 8.268], [-3.626, -10.168, 8.594], [-3.626, -4.553, 8.594], [-3.626, -15.782, 8.594], [-6.079, -8.352, 8.725], [-6.079, -2.738, 8.725], [-6.079, -13.967, 8.725], [-1.23, -8.552, 9.21], [-1.23, -2.937, 9.21], [-1.23, -14.166, 9.21], [-0.337, -5.706, 9.775], [-0.337, -0.091, 9.775], [-0.337, -11.32, 9.775], [-1.194, -9.927, 10.279], [-1.194, -4.313, 10.279], [-1.194, -15.541, 10.279], [-1.208, -7.139, 10.213], [-1.208, -1.525, 10.213], [-1.208, -12.753, 10.213], [-3.872, -10.427, 10.279], [-3.872, -4.813, 10.279], [-3.872, -16.041, 10.279], [-6.017, -8.585, 10.432], [-6.017, -2.97, 10.432], [-6.017, -14.199, 10.432], [-6.566, -5.803, 10.652], [-6.566, -0.189, 10.652], [-6.566, -11.418, 10.652], [-5.442, -10.128, 10.974], [-5.442, -4.514, 10.974], [-5.442, -15.742, 10.974], [-2.522, -10.128, 11.358], [-2.522, -4.514, 11.358], [-2.522, -15.742, 11.358], [-6.393, -7.321, 11.523], [-6.393, -1.707, 11.523], [-6.393, -12.935, 11.523], [-1.589, -7.344, 11.896], [-1.59, -1.734, 11.899], [-1.595, -12.957, 11.892], [-2.73, -8.612, 12.201], [-2.732, -3.002, 12.214], [-2.74, -14.225, 12.193], [-2.217, -5.817, 12.458], [-2.23, -0.21, 12.45], [-2.228, -11.429, 12.444], [-7.753, -7.641, 12.548], [-7.752, -2.029, 12.553], [-7.757, -13.262, 12.531], [-5.067, -9.911, 12.654], [-5.062, -4.304, 12.664], [-5.076, -15.535, 12.654], [-5.11, -7.114, 12.687], [-5.117, -1.506, 12.698], [-5.117, -12.722, 12.672], [-4.189, -8.49, 13.15], [-4.192, -2.88, 13.174], [-4.208, -14.104, 13.126], [-5.168, -5.692, 13.661], [-5.183, -0.076, 13.66], [-5.187, -11.3, 13.643], [-2.247, -5.672, 14.179], [-2.263, -0.067, 14.169], [-2.27, -11.276, 14.159], [-7.554, -7.311, 14.231], [-7.55, -1.699, 14.239], [-7.566, -12.92, 14.208], [-6.726, -5.777, 14.389], [-6.738, -0.159, 14.399], [-6.747, -11.384, 14.363], [-1.447, -7.091, 14.778], [-1.448, -1.472, 14.771], [-1.463, -12.693, 14.716], [-3.854, -5.661, 14.789], [-3.87, -0.052, 14.782], [-3.879, -11.278, 14.765], [-3.92, -8.46, 14.89], [-3.919, -2.844, 14.93], [-3.952, -14.065, 14.854], [-1.47, -9.855, 14.691], [-1.446, -4.245, 14.706], [-1.468, -15.472, 14.655], [-6.766, -8.579, 15.124], [-6.752, -2.964, 15.15], [-6.788, -14.194, 15.103], [-7.581, -10.115, 15.174], [-7.556, -4.498, 15.185], [-7.596, -15.727, 15.176], [-2.259, -8.479, 15.45], [-2.24, -2.854, 15.467], [-2.281, -14.076, 15.348], [-5.272, -8.477, 16.017], [-5.271, -2.847, 16.076], [-5.302, -14.06, 15.992], [-4.078, -5.688, 16.495], [-4.126, -0.047, 16.48], [-4.136, -11.319, 16.462], [-5.168, -9.967, 16.924], [-5.141, -4.379, 16.985], [-5.175, -15.543, 16.927], [-5.228, -6.963, 16.929], [-5.296, -1.284, 16.941], [-5.317, -12.556, 16.902], [-0.053, -10.747, 16.753], [-0.012, -5.16, 16.768], [-0.073, -16.321, 16.785], [-2.031, -8.717, 17.156], [-1.987, -3.087, 17.14], [-2.085, -14.257, 17.017], [-2.704, -5.865, 17.496], [-2.809, -0.052, 17.523], [-2.796, -11.498, 17.477], [-1.516, -10.325, 17.578], [-1.472, -4.659, 17.543], [-1.515, -15.771, 17.592], [-6.363, -11.18, 17.56], [-6.341, -5.651, 17.576], [-6.37, 0.066, 17.56], [-2.664, -9.103, 19.43], [-5.217, -9.352, 19.352], [-3.698, -11.317, 19.359], [-2.444, -13.298, 18.62], [-7.79, -9.199, 19.452], [-6.505, -11.333, 19.687], [-5.195, -13.288, 19.151], [-3.998, -15.484, 19.09], [-2.6, -17.535, 19.349], [-8.984, -11.229, 19.652], [-7.806, -13.336, 19.446], [-6.532, -15.436, 19.524], [-5.29, -17.765, 19.362], [-3.888, -19.749, 19.51], [-2.725, -22.017, 19.483], [-9.087, -15.319, 19.725], [-7.881, -17.554, 19.498], [-6.663, -19.734, 19.514], [-5.267, -21.688, 19.458], [-4.171, -23.955, 19.083], [-9.212, -19.712, 19.106], [-7.87, -21.89, 19.499], [-6.612, -23.949, 19.431], [-9.261, -24.134, 18.589], [-3.99, -8.607, 21.284], [-6.49, -8.691, 21.354], [-5.128, -10.76, 21.418], [-3.914, -12.87, 21.166], [-9.102, -8.681, 21.344], [-7.798, -10.82, 21.54], [-6.427, -12.961, 21.369], [-5.168, -14.997, 21.317], [-3.963, -17.103, 21.258], [-2.685, -10.725, 21.408], [-9.199, -12.962, 21.312], [-7.754, -14.995, 21.516], [-6.5, -17.102, 21.382], [-5.255, -19.212, 21.366], [-3.935, -21.299, 21.402], [-2.783, -14.979, 21.415], [-9.146, -17.07, 21.412], [-7.888, -19.177, 21.354], [-6.558, -21.303, 21.412], [-5.226, -23.38, 21.277], [-2.635, -19.148, 21.33], [-9.163, -21.258, 21.344], [-7.892, -23.449, 21.327], [-2.627, -23.469, 21.278], [-2.651, -9.197, 23.382], [-5.232, -9.197, 23.382], [-3.941, -11.302, 23.382], [-2.651, -13.408, 23.382], [-7.812, -9.197, 23.382], [-6.522, -11.302, 23.382], [-5.232, -13.408, 23.382], [-3.941, -15.513, 23.382], [-2.651, -17.618, 23.382], [-9.103, -11.302, 23.382], [-7.812, -13.408, 23.382], [-6.522, -15.513, 23.382], [-5.232, -17.618, 23.382], [-3.941, -19.724, 23.382], [-2.651, -21.829, 23.382], [-9.103, -15.513, 23.382], [-7.812, -17.618, 23.382], [-6.522, -19.724, 23.382], [-5.232, -21.829, 23.382], [-3.941, -23.935, 23.382], [-9.103, -19.724, 23.382], [-7.812, -21.829, 23.382], [-6.522, -23.935, 23.382], [-9.103, -23.935, 23.382], [-3.941, -8.495, 25.385], [-6.522, -8.495, 25.385], [-5.232, -10.601, 25.385], [-3.941, -12.706, 25.385], [-9.103, -8.495, 25.385], [-7.812, -10.601, 25.385], [-6.522, -12.706, 25.385], [-5.232, -14.811, 25.385], [-3.941, -16.917, 25.385], [-2.651, -10.601, 25.385], [-9.103, -12.706, 25.385], [-7.812, -14.811, 25.385], [-6.522, -16.917, 25.385], [-5.232, -19.022, 25.385], [-3.941, -21.127, 25.385], [-2.651, -14.811, 25.385], [-9.103, -16.917, 25.385], [-7.812, -19.022, 25.385], [-6.522, -21.127, 25.385], [-5.232, -23.233, 25.385], [-2.651, -19.022, 25.385], [-9.103, -21.127, 25.385], [-7.812, -23.233, 25.385], [-2.651, -23.233, 25.385]]}, "notes_on_the_results": {"warnings": ["The film wasn't laid on the reconstruction whose surface energy is given, but on a costlier one. On the lower one its height, its structure and any barrier could differ a good deal."], "why_null": "Values of work_of_adhesion_J_per_m2, work_to_part_J_per_m2, work_to_part_before_sides_relax_J_per_m2, work_to_part_by_PET_MAD_J_per_m2, given_back_as_sides_relax_J_per_m2, contact_angle_degrees, electron_barrier_with_HSE06_edges_eV and barrier_range_over_the_middle_atoms_eV that aren't known to be sound are left out."}, "run_times": ["search of a film's placings with PET-MAD (264 atoms): 323 s on 16 vCPUs (AMD EPYC).", "r²SCAN+rVV10 relaxation of a slab (264 atoms): 3,429 s on 60 vCPUs (AMD EPYC).", "r²SCAN+rVV10 relaxation of a slab, 5 runs (96 to 168 atoms): 293 to 4,835 s each on 16 vCPUs (AMD EPYC, Intel Xeon).", "r²SCAN+rVV10 levels of a slab (264 atoms): 294 s on 60 vCPUs (AMD EPYC)."]}